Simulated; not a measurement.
{"formula": "Ba2SiO4", "space_group": "Pnma", "property": "relaxed structure and ground state", "method": {"name": "LDA", "program": "dft", "in_general": "The crystal is relaxed with density functional theory in a plane-wave PAW code, using LDA, the local density approximation, with spin. DFT starts from a learned potential's guess (PET-MAD or PET-OMat) where that lies near the starting structure, and from the starting structure too where the guess goes far. A few collinear magnetic orders are tried wherever a moment survives, and the relaxation keeps the starting symmetry unless such an order lowers it. All this is at 0 K, for perfectly ordered crystals, without zero-point energy, spin–orbit coupling, a Hubbard U or long-range dispersion forces.", "caveats": ["Its PAW files were made for PBE, and in tests two programs' LDA formation energies typically differed by 0.01 eV per atom, and by 0.02 in oxides."]}, "values": {"volume_Å3_per_atom": 15.07, "density_g_per_cm3": 5.77, "formation_energy_eV_per_atom": -3.343, "band_gap_eV": 4.92, "least_direct_gap_eV": 4.97, "magnetic_order": "none"}, "structure": {"cell": {"a": 7.391, "b": 5.677, "c": 10.056}, "sites": [["Ba", "4c", 0.0107, 0.25, 0.1939], ["Ba", "4c", 0.3411, 0.25, 0.915], ["Si", "4c", 0.2716, 0.25, 0.5789], ["O", "4c", 0.1939, 0.25, 0.4259], ["O", "4c", 0.4913, 0.25, 0.5859], ["O", "8d", 0.1896, 0.0148, 0.6492]], "relaxed_in": "LDA", "starting_structure": "a calculated one from the Materials Project", "before_relaxation": {"space_group": "Pnma", "cell": {"a": 7.559, "b": 5.828, "c": 10.284}, "sites": [["Ba", "4c", 0.0081, 0.25, 0.1937], ["Ba", "4c", 0.3398, 0.25, 0.9149], ["Si", "4c", 0.2717, 0.25, 0.5801], ["O", "4c", 0.1927, 0.25, 0.4303], ["O", "4c", 0.4873, 0.25, 0.5839], ["O", "8d", 0.1935, 0.0198, 0.6509]]}}, "notes_on_the_results": {"notes": ["Relaxed Ba₂SiO₄: space group Pnma, 28 atoms in the primitive cell, 15.07 Å³ per atom, 5.77 g/cm³", "Neighbours: Ba1 has 9 O at 2.63 to 3.04 Å. Ba2 has 10 O at 2.59 to 3.19 Å and 1 Si at 3.18 Å [1 more O at 3.49 Å]. Si has 4 O (3 at 1.63 and 1 at 1.64 Å) [SiO₄ tetrahedron, angles 106 to 113°]. O1 has 1 Si at 1.64 Å and 5 Ba at 2.63 to 3.06 Å. O2 has 1 Si at 1.63 Å and 4 Ba (1 at 2.59, 1 at 2.82 and 2 at 3.04 Å). O3 has 1 Si at 1.63 Å and 5 Ba at 2.63 to 3.19 Å. The shortest Ba–Ba distance is 3.72 Å.", "Formation energy: −3.343 eV per atom, from bcc Ba (space group Im-3m), Si (space group Fd-3m) and O₂ molecules.", "Magnetism: no moments survive from a start with parallel spins.", "Band gap (LDA): 4.92 eV, indirect, from a point near k = (0, 0.3, 0) to Γ. The least direct gap is 4.97 eV, at Γ. Here k is in the reciprocal axes of the conventional cell."]}, "run_times": {"this_calculation": ["LDA single point, 2 runs (28 atoms): 21 s (90 k-points) and 59 s (24 k-points, spin-polarised) on 4 vCPUs (Intel Xeon).", "LDA relaxation (28 atoms, 24 k-points, 8 steps): 1.7 min on 4 vCPUs (Intel Xeon).", "LDA single point with band energies (28 atoms, 24 k-points, bands at 57 k-points): 8 s on 16 vCPUs (AMD EPYC).", "LDA single point with band energies (28 atoms, 24 k-points, bands at 17 k-points): 29 s on 4 vCPUs (Intel Xeon).", "Together these used 16 vCPU-minutes."]}}